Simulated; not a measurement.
{"material": "amorphous Si₇₂Zn₂₈ oxide", "nominal_atomic_percent": {"O": 63.24, "Si": 26.47, "Zn": 10.29}, "how_its_cells_were_made": "The learned potential PET-MAD-S 1.6 cooled 6 melts of about 98 atoms (starting temperature 3900 to 4300 K) at 86 to 96 K/ps, with its pressure corrected to DFT's, to 45% of their starting temperature, and then to 300 K in a few ps. VASP, in r²SCAN+rVV10 without spin, then relaxed each glass's atoms and volume at 0 K. Springs kept the hot anions from pairing. So fast a quench leaves more disorder than a real glass has, and the composition may really crystallise or unmix.", "cell": "Number 2 of 6. One cell's values scatter about the glass's.", "atoms_in_the_cell": {"O": 62, "Si": 26, "Zn": 10}, "structure": {"method": "A learned potential's quench, last relaxed in r²SCAN+rVV10 by our DFT code.", "cubic_cell_side_angstrom": 11.303, "positions_angstrom": {"O": [[3.89, 9.27, 2.68], [10.27, 5.85, 9.91], [6.76, 2.52, 0.49], [11.02, 8.71, 5.52], [10.19, 4.33, 7.57], [2.33, 11.05, 1.88], [10.94, 3.85, 0.36], [5.1, 7.54, 4.19], [6.2, 5.84, 11.0], [7.05, 2.72, 4.83], [7.56, 3.07, 8.83], [6.47, 9.15, 2.47], [6.51, 5.51, 8.54], [0.95, 7.92, 0.21], [3.11, 1.94, 10.84], [9.49, 1.75, 7.55], [8.54, 4.68, 0.1], [8.48, 0.88, 9.9], [3.35, 9.54, 9.4], [10.41, 2.96, 5.39], [3.9, 8.04, 7.4], [0.66, 2.49, 7.6], [11.02, 3.92, 3.03], [2.74, 5.53, 7.91], [2.48, 3.19, 2.39], [5.04, 3.52, 9.63], [8.02, 7.32, 9.69], [6.72, 4.67, 1.89], [5.1, 0.97, 9.28], [3.56, 5.48, 3.42], [0.93, 10.13, 10.1], [5.41, 7.78, 9.56], [2.1, 9.71, 4.99], [7.2, 10.59, 0.28], [0.11, 1.61, 1.62], [4.19, 4.71, 1.03], [3.19, 2.5, 8.15], [2.09, 0.32, 8.34], [10.43, 5.58, 5.26], [1.78, 5.69, 1.53], [3.87, 3.34, 5.19], [6.1, 5.18, 4.43], [8.63, 4.42, 3.88], [3.94, 0.53, 3.79], [5.19, 7.01, 1.71], [10.3, 9.74, 0.54], [9.53, 6.85, 7.57], [7.59, 0.16, 2.79], [7.13, 0.73, 7.65], [10.42, 8.4, 9.55], [10.5, 6.26, 1.21], [2.12, 1.28, 5.84], [4.79, 0.52, 6.56], [8.04, 5.01, 6.24], [4.15, 6.0, 5.93], [0.74, 7.76, 2.82], [5.15, 11.27, 1.54], [1.82, 7.29, 6.02], [5.65, 3.57, 7.09], [1.35, 9.31, 7.59], [8.94, 2.83, 1.86], [5.63, 9.92, 8.16]], "Si": [[11.28, 9.04, 10.8], [4.71, 5.98, 4.45], [9.5, 5.5, 6.72], [7.7, 3.66, 1.02], [10.64, 2.97, 1.7], [5.63, 0.19, 7.89], [6.67, 10.63, 1.81], [1.21, 8.83, 6.06], [3.08, 6.72, 6.92], [10.07, 5.18, 0.05], [8.2, 1.61, 8.51], [4.57, 8.79, 8.64], [6.54, 6.64, 9.68], [9.55, 7.11, 9.19], [1.93, 10.12, 8.86], [5.56, 5.54, 1.12], [2.01, 1.62, 7.4], [5.18, 8.24, 2.74], [10.16, 4.17, 4.34], [0.7, 6.88, 1.43], [3.85, 10.94, 2.44], [4.0, 2.26, 9.59], [10.53, 2.84, 7.03], [7.35, 4.33, 4.91], [2.97, 4.71, 2.11], [6.2, 3.92, 8.53]], "Zn": [[3.33, 11.08, 5.49], [6.57, 0.97, 10.79], [9.06, 10.84, 11.1], [3.68, 4.13, 6.94], [1.71, 9.47, 3.03], [1.93, 1.61, 1.0], [2.82, 2.29, 4.09], [5.32, 2.22, 5.68], [11.19, 7.21, 4.45], [7.77, 1.86, 3.31]]}}, "density": {"method": "The volume that VASP's r²SCAN+rVV10 gave after the learned potential's quench.", "known_error": "It was 4% from the measured density (root mean square) in 45 oxide glasses and dense films.", "g_per_cm3": 2.73}, "thermal_conductivity": {"method": "Calculated by the harmonic theory of Allen and Feldman, in r²SCAN+rVV10 without spin, by our plane-wave PAW DFT code. That relaxed the cell's atoms again at its volume, to 0.003 eV/Å, and found its force constants by perturbation theory, at 500 eV and Γ. They were interpolated to 4×4×4 wavevectors, with the long-ranged forces of the Born charges. A mode's diffusivity sums its couplings to the others by the heat flux, and we gave that sum's delta function a Gaussian's standard deviation of 1.4 meV, which is four spacings of the lower half of the modes. The modes have Bose–Einstein statistics, and the structure is frozen at every temperature. Anharmonicity, the long free paths of sound waves, any electrons' heat and a film's interfaces are left out.", "known_error": "It usually reads low, and it failed its check on films. For about 55 bulk oxide glasses at room temperature, it gave a median 0.8 of the measured value, and 0.65 to 1.1 for eight in ten. About a quarter of those were measured as diffusivities, which we multiplied by our own heat capacities. For 19 oxide and nitride films the median was 0.8 too, but that range was 0.5 to 1.6, and it predicted the changes between one laboratory's films no better than assuming none. In–Zn and In–Ga–Zn oxides read 0.45 to 0.75, and no oxide of Hf or Zr could be checked. Other temperatures are nearly unchecked, and the cold values can be much lower still, as Si₃N₄'s was at 100 K.", "at_300_k_w_per_m_k": 0.691, "along_x_y_and_z_at_300_k_w_per_m_k": [0.728, 0.723, 0.622], "by_temperature_w_per_m_k": {"100 K": 0.379, "150 K": 0.5, "200 K": 0.584, "250 K": 0.645, "300 K": 0.691, "400 K": 0.756, "500 K": 0.797, "600 K": 0.824}}, "dielectric_response": {"method": "Perturbation theory in r²SCAN+rVV10 by our DFT code, on a shifted 2×2×2 mesh, with the ions' part from the harmonic modes at Γ. One soft mode can dominate that part in a cell.", "known_error": "These weren't themselves checked against measurements. In 356 oxide cells both constants were a median 2% above those of a method in VASP, whose static constant erred by about 25% against measured oxides. That one was 1.6 to 1.8 times too high for five of nine films with much La or Zr, and only 0.4 to 0.6 of the four highest measured constants, those of Nb₂O₅, SrTa₂O₆, LaLuO₃ and a bismuth borate.", "electronic_dielectric_constant": 2.36, "static_dielectric_constant": 5.22, "mean_born_charges_e": {"O": -1.65, "Si": 3.18, "Zn": 1.95}}, "run_times": ["r²SCAN+rVV10 relaxation, perturbation theory with a field and Allen–Feldman sums in our DFT code (98 atoms): 499 s on 16 vCPUs (AMD EPYC)."]}